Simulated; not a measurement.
{"formula": "KEu(SO4)2·H2O", "space_group": "P2_1/c", "property": "electric field gradients and quadrupole couplings", "method": {"name": "r²SCAN", "program": "dft", "known_error": "In our tests on 74 crystals, none a known magnet or with a U, 83 quadrupole couplings lay typically 10% from the measured ones, but small ones can be far off, and in four salts with nearly degenerate d orbitals Fe's Mössbauer splittings were mostly 1.6 to 3 times too large."}, "notes": ["The gradients are for atoms at rest. Vzz is the tensor's principal value of largest size. A coupling is the size of eQVzz/h, for the isotope's tabulated quadrupole moment Q (Stone, IAEA, INDC(NDS)-0833, 2021). A site's number counts its element's sites in the structure's order.", "Spin–orbit coupling is left out, which can move the gradients at and beside Eu. In our tests it moved some heavy elements' by next to nothing, and Bi's in Bi₂Se₃ by over half.", "The gradients are those of the magnetic state, whose order, uneven filling of the orbitals or slight distortion can give a site a gradient or an asymmetry that the structure's symmetry forbids. Where it makes a site's atoms differ, the largest is given. An NQR line leaves out the hyperfine field of that order, which would split it.", "Our tests had no ²H. Where water or a CH₃, NH₃ or NH₄ group turns, a measured coupling is an average, and can be far smaller.", "The remaining notes are on the crystal's structure and ground state.", "r²SCAN puts Eu's filled 4f levels too high, which narrows the gap of a compound of divalent Eu or closes it, and its volume can be 5% too small. It also binds trivalent Eu too weakly, by about 0.6 eV for each Eu atom beyond its usual error, in our test against measurement.", "Beside the open 4f shell of trivalent Ce, Eu or Yb, the gap in r²SCAN usually opens at the 4f levels, and was 4 to 8 times too narrow in our tests on five oxides.", "r²SCAN can choose the wrong magnetic order, or give one to a crystal that really has none."], "caution": "Some of these results are doubtful; see the notes after them.", "values": {"sites": {"K": {"Vzz_1e21_V_per_m2": 1.0, "asymmetry": 0.92, "Vzz_axis": "at 80° to its shortest bond (to O)", "isotope": "39K", "quadrupole_coupling_size_MHz": 1.45, "highest_NQR_line_MHz": 0.822}, "Eu": {"Vzz_1e21_V_per_m2": null}, "H1": {"Vzz_1e21_V_per_m2": 3.91, "asymmetry": 0.1, "isotope": "2H", "quadrupole_coupling_size_MHz": 0.27, "highest_NQR_line_MHz": 0.209}, "H2": {"Vzz_1e21_V_per_m2": 3.66, "asymmetry": 0.12, "isotope": "2H", "quadrupole_coupling_size_MHz": 0.253, "highest_NQR_line_MHz": 0.198}, "S1": {"Vzz_1e21_V_per_m2": 0.57, "asymmetry": 0.43, "isotope": "33S", "quadrupole_coupling_size_MHz": 0.951, "highest_NQR_line_MHz": 0.49}, "S2": {"Vzz_1e21_V_per_m2": -1.98, "asymmetry": 0.28, "isotope": "33S", "quadrupole_coupling_size_MHz": 3.32, "highest_NQR_line_MHz": 1.68}, "O1": {"Vzz_1e21_V_per_m2": 12.6, "asymmetry": 0.13, "isotope": "17O", "quadrupole_coupling_size_MHz": 7.81, "highest_NQR_line_MHz": 2.34}, "O2": {"Vzz_1e21_V_per_m2": 13.4, "asymmetry": 0.04, "isotope": "17O", "quadrupole_coupling_size_MHz": 8.31, "highest_NQR_line_MHz": 2.49}, "O3": {"Vzz_1e21_V_per_m2": 13.4, "asymmetry": 0.02, "isotope": "17O", "quadrupole_coupling_size_MHz": 8.28, "highest_NQR_line_MHz": 2.48}, "O4": {"Vzz_1e21_V_per_m2": 12.7, "asymmetry": 0.22, "isotope": "17O", "quadrupole_coupling_size_MHz": 7.87, "highest_NQR_line_MHz": 2.34}, "O5": {"Vzz_1e21_V_per_m2": -13.9, "asymmetry": 0.77, "isotope": "17O", "quadrupole_coupling_size_MHz": 8.59, "highest_NQR_line_MHz": 2.36}, "O6": {"Vzz_1e21_V_per_m2": 13.5, "asymmetry": 0.21, "isotope": "17O", "quadrupole_coupling_size_MHz": 8.38, "highest_NQR_line_MHz": 2.49}, "O7": {"Vzz_1e21_V_per_m2": 13.4, "asymmetry": 0.1, "isotope": "17O", "quadrupole_coupling_size_MHz": 8.28, "highest_NQR_line_MHz": 2.48}, "O8": {"Vzz_1e21_V_per_m2": 12.9, "asymmetry": 0.1, "isotope": "17O", "quadrupole_coupling_size_MHz": 7.97, "highest_NQR_line_MHz": 2.39}, "O9": {"Vzz_1e21_V_per_m2": 13.3, "asymmetry": 0.09, "isotope": "17O", "quadrupole_coupling_size_MHz": 8.22, "highest_NQR_line_MHz": 2.46}}}, "structure": {"cell": {"a": 10.355, "b": 8.081, "c": 10.47, "beta": 119.33}, "sites": [["K", "4e", 0.2035, 0.1617, 0.185], ["Eu", "4e", 0.253, 0.6333, 0.0431], ["H", "4e", 0.3221, 0.5159, 0.4823], ["H", "4e", 0.4371, 0.5517, 0.6415], ["S", "4e", 0.0457, 0.6515, 0.1774], ["S", "4e", 0.5002, 0.7117, 0.9073], ["O", "4e", 0.0639, 0.7812, 0.0869], ["O", "4e", 0.0835, 0.715, 0.3232], ["O", "4e", 0.1101, 0.0939, 0.3937], ["O", "4e", 0.1449, 0.5134, 0.1868], ["O", "4e", 0.3348, 0.5761, 0.5681], ["O", "4e", 0.3753, 0.6152, 0.9024], ["O", "4e", 0.4099, 0.102, 0.6324], ["O", "4e", 0.4097, 0.2119, 0.9498], ["O", "4e", 0.4365, 0.6595, 0.2914]], "relaxed_in": "r²SCAN", "starting_structure": "a calculated one from the Materials Project"}, "ground_state": {"method": "r²SCAN", "program": "dft", "energy_above_hull_meV_per_atom": 0, "magnetic_order": "ferromagnetic", "kind_of_order_is_decided_in_this_method": false}, "notes_on_the_results": {"notes": ["In 10²¹ V/m², Vzz comes out as +7.36 (asymmetry 0.52) at Eu. That isn't given as a value, since the f shell isn't half full, and this calculation can't be relied on for which of its orbitals are filled.", "Where the asymmetry is near 1, Vzz's sign and axis say little.", "The remaining notes are on the crystal's structure and ground state.", "Its Eu has a moment of about 6 μB, which marks it as trivalent, or nearly so. The real trivalent ion has no moment in its ground state, since its orbital moment, which is left out here, cancels its spin. r²SCAN also puts its one empty majority-spin 4f level at or just above the Fermi level, which closes any real gap or makes it far too narrow.", "The magnetic order is undecided, since the lowest states are too close to rank with confidence."]}, "run_times": {"this_property": ["r²SCAN single point with electric field gradients (60 atoms, 60 k-points, spin-polarised): 5.0 min on 16 vCPUs (Intel Xeon)."]}}